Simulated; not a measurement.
{"material": "amorphous Si₆₂Mg₃₈ oxynitride with 55% N", "nominal_atomic_percent": {"Mg": 16.74, "N": 30.78, "O": 25.18, "Si": 27.31}, "how_its_cells_were_made": "The learned potential PET-MAD-S 1.6 cooled 6 melts of about 101 atoms (starting temperature 3500 to 4100 K) at 76 to 90 K/ps, with its pressure corrected to DFT's, to 45% of their starting temperature, and then to 300 K in a few ps. VASP, in r²SCAN+rVV10 without spin, then relaxed each glass's atoms and volume at 0 K. Springs kept the hot anions from pairing. So fast a quench leaves more disorder than a real glass has, and the composition may really crystallise or unmix.", "cell": "Number 2 of 6. One cell's values scatter about the glass's.", "atoms_in_the_cell": {"Mg": 18, "N": 32, "O": 26, "Si": 28}, "structure": {"method": "A learned potential's quench, last relaxed in r²SCAN+rVV10 by our DFT code.", "cubic_cell_side_angstrom": 10.605, "positions_angstrom": {"Mg": [[9.41, 1.71, 7.96], [2.66, 10.0, 0.93], [8.87, 2.21, 5.13], [1.77, 5.75, 4.57], [7.62, 2.17, 10.17], [3.19, 7.17, 2.24], [3.81, 2.63, 1.82], [0.32, 0.55, 2.49], [1.48, 0.9, 6.95], [3.81, 7.35, 5.72], [6.95, 1.69, 2.53], [7.1, 9.46, 5.67], [4.44, 1.84, 4.92], [9.33, 8.14, 0.73], [8.75, 4.74, 0.22], [6.49, 7.12, 3.69], [3.9, 7.35, 9.7], [9.29, 6.39, 5.07]], "N": [[0.28, 6.79, 3.57], [7.64, 8.74, 7.64], [7.75, 3.17, 3.76], [10.4, 4.14, 2.17], [9.34, 4.47, 6.3], [7.34, 10.48, 3.42], [5.8, 5.02, 5.04], [2.71, 5.85, 9.26], [5.65, 0.4, 6.18], [3.71, 3.41, 3.87], [1.92, 6.83, 6.56], [7.74, 2.23, 6.89], [3.62, 6.37, 4.0], [3.96, 4.35, 0.73], [1.86, 2.16, 2.41], [2.35, 1.13, 4.95], [3.9, 0.75, 10.57], [6.68, 4.75, 7.64], [1.76, 6.04, 1.38], [6.0, 9.23, 10.09], [1.96, 9.45, 2.92], [5.06, 9.59, 1.76], [10.05, 8.29, 9.43], [0.76, 1.64, 8.78], [5.77, 4.97, 2.62], [9.86, 9.26, 2.51], [6.72, 5.05, 10.52], [1.35, 4.14, 7.58], [1.39, 3.74, 10.51], [1.14, 3.85, 4.82], [0.81, 9.11, 5.13], [4.9, 6.97, 0.95]], "O": [[9.58, 6.31, 1.08], [3.43, 0.45, 7.79], [7.39, 8.18, 1.85], [5.52, 8.79, 4.32], [3.23, 2.79, 8.79], [3.97, 5.35, 6.92], [2.44, 8.58, 10.07], [8.01, 5.84, 3.76], [9.0, 0.75, 9.62], [10.54, 1.74, 0.85], [5.04, 1.01, 3.29], [6.46, 1.15, 0.73], [0.78, 10.22, 10.52], [4.85, 8.81, 7.56], [3.36, 9.42, 5.64], [8.71, 3.51, 8.95], [8.19, 8.24, 4.5], [5.76, 6.99, 8.8], [9.91, 7.56, 6.81], [1.21, 9.3, 7.77], [5.66, 1.61, 8.68], [8.33, 6.42, 8.85], [10.49, 2.04, 6.35], [9.73, 1.76, 3.37], [5.08, 2.91, 6.52], [8.26, 2.97, 1.25]], "Si": [[2.4, 5.55, 7.66], [0.87, 3.05, 1.36], [6.23, 8.56, 8.51], [0.29, 3.7, 6.25], [0.5, 8.49, 3.48], [4.47, 4.93, 3.83], [5.37, 5.25, 0.96], [6.82, 5.74, 9.03], [6.98, 4.63, 3.81], [5.67, 10.1, 3.3], [6.15, 1.75, 7.09], [1.6, 3.1, 8.94], [10.54, 0.94, 10.06], [8.3, 9.15, 3.13], [2.12, 2.71, 4.05], [2.51, 5.07, 0.16], [4.02, 1.44, 9.05], [0.99, 8.93, 9.42], [0.22, 5.86, 2.04], [8.99, 7.82, 8.21], [5.91, 8.3, 0.99], [0.85, 8.15, 6.58], [4.34, 10.14, 6.76], [2.2, 10.07, 4.56], [8.18, 3.89, 7.4], [5.38, 0.03, 0.39], [5.36, 4.55, 6.59], [9.1, 3.1, 2.65]]}}, "density": {"method": "The volume that VASP's r²SCAN+rVV10 gave after the learned potential's quench.", "known_error": "It was 4% from the measured density (root mean square) in 45 oxide glasses and dense films.", "g_per_cm3": 2.91}, "thermal_conductivity": {"method": "Calculated by the harmonic theory of Allen and Feldman, in r²SCAN+rVV10 without spin, by our plane-wave PAW DFT code. That relaxed the cell's atoms again at its volume, to 0.003 eV/Å, and found its force constants by perturbation theory, at 500 eV and Γ. They were interpolated to 4×4×4 wavevectors, with the long-ranged forces of the Born charges. A mode's diffusivity sums its couplings to the others by the heat flux, and we gave that sum's delta function a Gaussian's standard deviation of 1.5 meV, which is four spacings of the lower half of the modes. The modes have Bose–Einstein statistics, and the structure is frozen at every temperature. Anharmonicity, the long free paths of sound waves, any electrons' heat and a film's interfaces are left out.", "known_error": "It usually reads low, and it failed its check on films. For about 55 bulk oxide glasses at room temperature, it gave a median 0.8 of the measured value, and 0.65 to 1.1 for eight in ten. About a quarter of those were measured as diffusivities, which we multiplied by our own heat capacities. For 19 oxide and nitride films the median was 0.8 too, but that range was 0.5 to 1.6, and it predicted the changes between one laboratory's films no better than assuming none. In–Zn and In–Ga–Zn oxides read 0.45 to 0.75, and no oxide of Hf or Zr could be checked. Other temperatures are nearly unchecked, and the cold values can be much lower still, as Si₃N₄'s was at 100 K.", "cautions": ["Some of these results are doubtful; see the notes after them."], "at_300_k_w_per_m_k": 1.24, "along_x_y_and_z_at_300_k_w_per_m_k": [1.27, 1.14, 1.3], "by_temperature_w_per_m_k": {"100 K": 0.518, "150 K": 0.791, "200 K": 0.99, "250 K": 1.13, "300 K": 1.24, "400 K": 1.38, "500 K": 1.46, "600 K": 1.51}, "notes_on_the_results": {"cautions": ["In this cell, halving or doubling the Gaussian changes the value at 100 K by 11%."]}}, "dielectric_response": {"method": "Perturbation theory in r²SCAN+rVV10 by our DFT code, on a shifted 2×2×2 mesh, with the ions' part from the harmonic modes at Γ. One soft mode can dominate that part in a cell.", "known_error": "These weren't themselves checked against measurements. In 356 oxide cells both constants were a median 2% above those of a method in VASP, whose static constant erred by about 25% against measured oxides. That one was 1.6 to 1.8 times too high for five of nine films with much La or Zr, and only 0.4 to 0.6 of the four highest measured constants, those of Nb₂O₅, SrTa₂O₆, LaLuO₃ and a bismuth borate.", "electronic_dielectric_constant": 3.38, "static_dielectric_constant": 8.71, "mean_born_charges_e": {"Mg": 2.07, "N": -2.29, "O": -1.95, "Si": 3.1}}, "run_times": ["r²SCAN+rVV10 relaxation, perturbation theory with a field and Allen–Feldman sums in our DFT code (104 atoms): 422 s on 16 vCPUs (AMD EPYC)."]}